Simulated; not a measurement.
{"formula": "MgPd2Sn", "space_group": "P4/mmm", "property": "relaxed structure and formation energy", "method": {"name": "r²SCAN", "program": "dft", "known_error": "On alloys and other crystals with few anions or none in our tests, it missed measured formation enthalpies by 0.05 eV per atom and volumes by 1.5% on average. Its competing phases and elements may have used any of our builds. Put on one zero, their energies agreed within 0.13 meV per atom in nine of ten, but about one magnetic run in fifty ended in another state."}, "notes": ["The values with spin–orbit coupling rest on a further run, with no atom moved. All the others leave it out.", "The hull is built from a list of measured and predicted phases of these elements, in the same method. Most of those were relaxed by a learned potential and then loosely by DFT, which in a few left the potential's cell as it was.", "In our tests the cohesive energies of 22 transition metals missed by 0.4 eV per atom on average, and a compound carries its elements' errors in proportion.", "The states at the Fermi level are averaged over about 0.1 eV.", "The formation energy is relative to hcp Mg, fcc Pd (ferromagnetic in r²SCAN, unlike the real metal; the moments lower that metal by about 10 meV per Pd atom) and grey Sn.", "r²SCAN puts grey tin, the reference for Sn, about 0.1 eV per atom too far below white tin, the metal (against the real difference in Mehl et al., arXiv:2010.07168). So a metal's formation energy can be about 0.1 eV too high for each Sn atom, as our fit to measured intermetallics also finds, with a wide scatter. That changes its energy above the hull only where elemental Sn is a competing phase."], "structure": {"cell": {"a": 4.465, "c": 3.368}, "sites": [["Mg", "1a", 0, 0, 0], ["Pd", "2e", 0, 0.5, 0.5], ["Sn", "1c", 0.5, 0.5, 0]], "relaxed_in": "r²SCAN", "before_relaxation": {"source": "a calculated one from the Open Quantum Materials Database", "space_group": "P4/mmm", "cell": {"a": 4.507, "c": 3.378}, "sites": [["Mg", "1a", 0, 0, 0], ["Pd", "2e", 0, 0.5, 0.5], ["Sn", "1c", 0.5, 0.5, 0]]}}, "values": {"formation_energy_eV_per_atom": -0.634, "energy_above_hull_meV_per_atom": 32, "cohesive_energy_eV_per_atom": 3.93, "band_gap_eV": 0.0, "states_at_fermi_level_per_eV_per_atom": 0.32, "unenhanced_sommerfeld_coefficient_mJ_per_K2_per_mol_of_atoms": 0.75, "density_g_per_cm3": 8.8, "volume_Å3_per_atom": 16.78, "magnetic_order": "none", "formation_energy_with_spin_orbit_eV_per_atom": -0.628, "band_gap_with_spin_orbit_eV": 0.0, "states_at_fermi_level_with_spin_orbit_per_eV_per_atom": 0.32, "dimensions_of_bonding": 3, "is_polar": false, "nearest_neighbours_Å": {"Mg–Pd": 2.8, "Pd–Sn": 2.8}, "neighbours": {"Mg": "8 Pd at 2.80 Å and 4 Sn at 3.16 Å", "Pd": "4 Mg at 2.80 Å, 4 Sn at 2.80 Å and 4 Pd at 3.16 Å", "Sn": "8 Pd at 2.80 Å and 4 Mg at 3.16 Å"}, "shortest_distances_of_other_pairs_Å": {"Mg–Mg": 3.37, "Sn–Sn": 3.37}, "lowest_mixture_of_other_formulas": [{"formula": "Mg2Pd3Sn", "space_group": "P-3m1", "share_of_atoms": 0.75, "formation_energy_eV_per_atom": -0.695, "structure_is_from": "Alexandria"}, {"formula": "PdSn", "space_group": "Pnma", "share_of_atoms": 0.25, "formation_energy_eV_per_atom": -0.503, "structure_is_from": "the Materials Project"}], "energy_above_that_mixture_meV_per_atom": 13}, "notes_on_the_results": {"notes": ["DFT reaches this structure both by itself and after a learned potential has taken the relaxation's first steps. No distortion of lower symmetry was looked for, except any that an order of spins or orbitals brings, so the crystal may be unstable against one.", "The crystal lies 32 meV per atom above another structure of this formula, one from the Materials Project in space group Fm-3m. That structure has a formation energy of −0.666 eV per atom and 16.7 Å³ per atom, and is listed with 4 atoms in its primitive cell. On its own mesh of k-points, that structure's gap is zero in r²SCAN.", "No lower state came from starting with parallel spins."]}, "run_times": {"relaxation_and_ground_state": ["The learned potential PET-MAD, first guess at the structure, which DFT may not use (4 atoms): 10 s on 4 vCPUs (Intel Xeon).", "r²SCAN single point, 5 runs (4 atoms): from 7 s (448 k-points, light settings) to 13 s (448 k-points, spin-polarised, light settings) on 4 vCPUs (Intel Xeon), summing to 46 s.", "r²SCAN relaxation, 3 runs (4 atoms): from 8 s (200 k-points, 4 steps) to 18 s (588 k-points, 8 steps) on 4 vCPUs (Intel Xeon), summing to 40 s.", "r²SCAN relaxation (4 atoms, 3,146 k-points, 6 steps): 14 s on 16 vCPUs (Intel Xeon).", "r²SCAN single point with band energies (4 atoms, 686 k-points, bands at 312 k-points): 13 s on 4 vCPUs (Intel Xeon).", "r²SCAN single point with density of states (4 atoms, 2,873 k-points): 19 s on 4 vCPUs (Intel Xeon).", "r²SCAN+SOC single point with density of states (4 atoms, 2,873 k-points): 26 s on 16 vCPUs (Intel Xeon).", "Together these used 19 vCPU-minutes."]}}